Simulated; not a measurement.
{"formula": "Pd2Au", "space_group": "C2/c", "property": "magnetic ground state among collinear orders", "method": {"name": "r²SCAN", "program": "dft", "known_error": "On metals with no moment on V to Ni or in an f shell in our tests, it told rightly whether a magnet has a net moment or is an antiferromagnet in 4 of 7, gave moments to 7 of 18 that have no magnetic order, and made weak magnets' moments several times too large. Its competing phases and elements may have used any of our builds. Put on one zero, their energies agreed within 0.13 meV per atom in nine of ten, but about one magnetic run in fifty ended in another state."}, "notes": ["The moments are spins alone, and a site's is that within a sphere whose radius is about 0.4 of its atom's shortest bond.", "The values with spin–orbit coupling rest on a further run, with no atom moved and the spins started along c. All the others leave it out."], "caution": "Some of these results are doubtful; see the notes after them.", "values": {"magnetic_order": "ferromagnetic", "kind_of_order_is_decided_in_this_method": false, "net_moment_μB_per_formula_unit": 0.32, "magnetisation_T": 0.079, "site_moments_μB": {"Pd": 0.16}, "spin_polarisation_at_fermi_level_percent": -55, "with_spin_orbit": {"sizes_of_spin_moments_μB": {"Pd": 0.13}, "net_spin_moment_μB_per_formula_unit": 0.27}, "without_it_on_the_same_k_points": {"sizes_of_spin_moments_μB": {"Pd": 0.18}, "net_spin_moment_μB_per_formula_unit": 0.37}, "list_of_orders": [{"order": "parallel spins (0.1 μB on Pd)", "energy_meV_per_magnetic_atom": 0}, {"order": "no moments", "energy_meV_per_magnetic_atom": 1.2}]}, "structure": {"cell": {"a": 8.362, "b": 4.87, "c": 5.45, "beta": 121.08}, "sites": [["Pd", "8f", 0.1662, 0.087, 0.2514], ["Au", "4e", 0, 0.5894, 0.25]], "relaxed_in": "r²SCAN", "starting_structure": "a calculated one, made by putting other elements into a structure from the Materials Project or the Crystallography Open Database and relaxing it with the learned potential PET-OMat"}, "ground_state": {"method": "r²SCAN", "program": "dft", "energy_above_hull_meV_per_atom": 38}, "notes_on_the_results": {"notes": ["By their coarse meshes of k-points, the list's energies can be several meV off.", "The polarisation is averaged over about 0.1 eV, and is negative since it favours the minority spin.", "Another structure of this formula, one from Alexandria in space group Immm, lies 25 meV per atom below the crystal.", "The magnetic order is undecided, since the lowest states are too close to rank with confidence. One of them has no moments, and the values are for another. DFT often gives a metal weak moments that the real one lacks, so this one's may not be real.", "This is the lowest state found from ten collinear starts. The list's distances and energies, per Pd, are from rougher runs with fewer k-points, on the structure relaxed from parallel spins. With the two compared states relaxed and with the full k-points, the best other state lies 1.5 meV per Pd higher."]}}